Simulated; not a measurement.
{"series": "Core levels after adsorption of compounds of Ni on bare NiSi(010), in the setting Pnma, whose b is the shortest axis", "what_changes": "the ligands", "about": "These values are gathered from the members' own records, and the series may have further members that aren't given here. A pair of members is compared in the methods that have both. The methods disagree on it if two put it in opposite orders, each by more than any stated margin, and it's otherwise too close to tell if one is within that margin. Signs are counted likewise. A percentage is null where the mean size is within the margin. Agreement between methods doesn't show that they're right.", "quantities": [{"quantity": "Ni 2p3/2 binding energy from the Fermi level, in eV", "methods_and_checks": ["Plane-wave PAW DFT in VASP 6.6.1, as the difference of total energies with and without a core hole, corrected on a surface for the hole's periodic images. Each functional takes the same structure, which r²SCAN+rVV10 in our DFT code relaxed, mostly from a learned potential's proposal. Each element's binding energies are tied to one measured line, so the functionals' agreement on their size shows little, and it's their changes between members that test them. The runs have a frozen core, and on our test molecules r²SCAN's 2p shifts of Al, Si, P and S were on average 6 to 7% larger than all-electron PySCF's, by up to 0.6 eV, and some metals' were off by as large a share or more. A small shift whose initial- and final-state parts nearly cancel can be off by a larger one. A member with unlike atoms of an element gives the sort that its note names. Unless the quantity names an element, that atom can be of another element from one member to the next, as the one that binds comes first. Outside metals each face has its own zero, its vacuum level, so a change of binding energy between faces includes that of their potentials, and spectra wouldn't show it as it stands. Members can differ in their site and coverage, and their own records have the known errors."], "members": [{"member": "Ni(CO)4", "note": "2p3/2 of Ni in Ni(CO)4, bonded to 4 C, and to Si and 2 Ni of the surface; its own record has a doubt; its sort is unchecked against measurements", "r²SCAN": 854.06, "RPBE": 854.04, "PBEsol": 854.04}, {"member": "NiCp2", "note": "2p3/2 of Ni in NiCp2, bonded to 8 C; its own record has a doubt; its sort is unchecked against measurements", "r²SCAN": 853.26, "RPBE": 853.23, "PBEsol": 853.21}], "agreement": {"margin": 0.1, "all methods": {"on_each_member's_sign": {"agree": 2, "disagree": 0}, "on_each_pair's_order": {"agree": 1, "disagree": 0}}, "RPBE against r²SCAN": {"on_each_member's_sign": {"agree": 2, "disagree": 0}, "on_each_pair's_order": {"agree": 1, "disagree": 0}, "mean_difference": -0.025, "mean_absolute_difference_as_percent_of_the_mean_size": 0.0, "mean_absolute_difference_in_changes_between_members_as_percent_of_their_mean_size": 1.2}, "PBEsol against r²SCAN": {"on_each_member's_sign": {"agree": 2, "disagree": 0}, "on_each_pair's_order": {"agree": 1, "disagree": 0}, "mean_difference": -0.035, "mean_absolute_difference_as_percent_of_the_mean_size": 0.0, "mean_absolute_difference_in_changes_between_members_as_percent_of_their_mean_size": 3.7}}}, {"quantity": "C 1s binding energy from the Fermi level, in eV", "methods_and_checks": ["Plane-wave PAW DFT in VASP 6.6.1, as the difference of total energies with and without a core hole, corrected on a surface for the hole's periodic images. Each functional takes the same structure, which r²SCAN+rVV10 in our DFT code relaxed, mostly from a learned potential's proposal. Each element's binding energies are tied to one measured line, so the functionals' agreement on their size shows little, and it's their changes between members that test them. The runs have a frozen core, and on our test molecules r²SCAN's 2p shifts of Al, Si, P and S were on average 6 to 7% larger than all-electron PySCF's, by up to 0.6 eV, and some metals' were off by as large a share or more. A small shift whose initial- and final-state parts nearly cancel can be off by a larger one. A member with unlike atoms of an element gives the sort that its note names. Unless the quantity names an element, that atom can be of another element from one member to the next, as the one that binds comes first. Outside metals each face has its own zero, its vacuum level, so a change of binding energy between faces includes that of their potentials, and spectra wouldn't show it as it stands. Members can differ in their site and coverage, and their own records have the known errors."], "members": [{"member": "Ni(CO)4", "note": "1s of C in Ni(CO)4, bonded to O and Ni, and to Si of the surface; its own record has a doubt; its sort is unchecked against measurements", "r²SCAN": 285.6, "RPBE": 285.48, "PBEsol": 285.69}, {"member": "NiCp2", "note": "1s of C in NiCp2, bonded to H and 2 C, and to Si of the surface; its own record has a doubt; its sort is unchecked against measurements", "r²SCAN": 283.93, "RPBE": 283.98, "PBEsol": 284.07}], "agreement": {"margin": 0.1, "all methods": {"on_each_member's_sign": {"agree": 2, "disagree": 0}, "on_each_pair's_order": {"agree": 1, "disagree": 0}}, "RPBE against r²SCAN": {"on_each_member's_sign": {"agree": 2, "disagree": 0}, "on_each_pair's_order": {"agree": 1, "disagree": 0}, "mean_difference": -0.035, "mean_absolute_difference_as_percent_of_the_mean_size": 0.0, "mean_absolute_difference_in_changes_between_members_as_percent_of_their_mean_size": 10.2}, "PBEsol against r²SCAN": {"on_each_member's_sign": {"agree": 2, "disagree": 0}, "on_each_pair's_order": {"agree": 1, "disagree": 0}, "mean_difference": 0.115, "mean_absolute_difference_as_percent_of_the_mean_size": 0.0, "mean_absolute_difference_in_changes_between_members_as_percent_of_their_mean_size": 3.0}}}, {"quantity": "shift from the substrate's own line, of a surface atom that the species has changed, in eV", "methods_and_checks": ["Plane-wave PAW DFT in VASP 6.6.1, as the difference of total energies with and without a core hole, corrected on a surface for the hole's periodic images. Each functional takes the same structure, which r²SCAN+rVV10 in our DFT code relaxed, mostly from a learned potential's proposal. Each element's binding energies are tied to one measured line, so the functionals' agreement on their size shows little, and it's their changes between members that test them. The runs have a frozen core, and on our test molecules r²SCAN's 2p shifts of Al, Si, P and S were on average 6 to 7% larger than all-electron PySCF's, by up to 0.6 eV, and some metals' were off by as large a share or more. A small shift whose initial- and final-state parts nearly cancel can be off by a larger one. A member with unlike atoms of an element gives the sort that its note names. Unless the quantity names an element, that atom can be of another element from one member to the next, as the one that binds comes first. Outside metals each face has its own zero, its vacuum level, so a change of binding energy between faces includes that of their potentials, and spectra wouldn't show it as it stands. Members can differ in their site and coverage, and their own records have the known errors."], "members": [{"member": "Ni(CO)4", "note": "2p3/2 of surface Ni bonded to 4 Si, and to C and Ni of the species; its own record has a doubt; its sort is unchecked against measurements", "r²SCAN": 0.05, "RPBE": 0.06, "PBEsol": 0.05}, {"member": "NiCp2", "note": "2p3/2 of surface Si bonded to 4 Ni and Si, and to C of the species; its own record has a doubt; its sort is unchecked against measurements", "r²SCAN": -0.33, "RPBE": -0.34, "PBEsol": -0.31}], "agreement": {"margin": 0.1, "all methods": {"on_each_member's_sign": {"agree": 1, "disagree": 0, "too_close_to_tell": 1}, "on_each_pair's_order": {"agree": 1, "disagree": 0}}, "RPBE against r²SCAN": {"on_each_member's_sign": {"agree": 1, "disagree": 0, "too_close_to_tell": 1}, "on_each_pair's_order": {"agree": 1, "disagree": 0}, "mean_difference": 0.0, "mean_absolute_difference_as_percent_of_the_mean_size": 5.3, "mean_absolute_difference_in_changes_between_members_as_percent_of_their_mean_size": 5.3}, "PBEsol against r²SCAN": {"on_each_member's_sign": {"agree": 1, "disagree": 0, "too_close_to_tell": 1}, "on_each_pair's_order": {"agree": 1, "disagree": 0}, "mean_difference": 0.01, "mean_absolute_difference_as_percent_of_the_mean_size": 5.3, "mean_absolute_difference_in_changes_between_members_as_percent_of_their_mean_size": 5.3}}}]}